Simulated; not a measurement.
{"formula": "Sc2MgIn5", "space_group": "Amm2", "property": "electric field gradients and quadrupole couplings", "method": {"name": "r²SCAN", "program": "dft", "known_error": "In our tests on 74 crystals, 83 quadrupole couplings of various elements lay typically 10% from the measured ones, and within 25% four times in five, though small ones can be far off."}, "notes": ["The gradients are for atoms at rest. Vzz is the tensor's principal value of largest size. A coupling is the size of eQVzz/h, for the isotope's tabulated quadrupole moment Q (Stone, IAEA, INDC(NDS)-0833, 2021). A site's number counts its element's sites in the structure's order.", "Spin–orbit coupling is left out, which can move the gradients at and beside In. In our tests it moved some heavy elements' by next to nothing, and Bi's in Bi₂Se₃ by over half."], "caution": "Some of these results are doubtful; see the notes after them.", "structure": {"cell": {"a": 5.214, "b": 6.42, "c": 10.739}, "sites": [["Sc", "2a", 0, 0, 0], ["Sc", "2b", 0.5, 0, 0.3238], ["Mg", "2a", 0, 0, 0.5016], ["In", "2b", 0.5, 0, 0.8286], ["In", "4d", 0, 0.2473, 0.7496], ["In", "4e", 0.5, 0.2427, 0.5749]], "relaxed_in": "r²SCAN", "starting_structure": "a calculated one from the Open Quantum Materials Database"}, "values": {"sites": {"Sc1": {"Vzz_1e21_V_per_m2": 1.07, "asymmetry": 0.41, "isotope": "45Sc", "quadrupole_coupling_size_MHz": 5.71, "highest_NQR_line_MHz": 1.2}, "Sc2": {"Vzz_1e21_V_per_m2": 1.26, "asymmetry": 0.66, "isotope": "45Sc", "quadrupole_coupling_size_MHz": 6.72, "highest_NQR_line_MHz": 1.38}, "Mg": {"Vzz_1e21_V_per_m2": -0.52, "asymmetry": 0.69, "isotope": "25Mg", "quadrupole_coupling_size_MHz": 2.52, "highest_NQR_line_MHz": 0.701}, "In1": {"Vzz_1e21_V_per_m2": -3.64, "asymmetry": 0.64, "Vzz_axis": "along b (towards a neighbouring Sc)", "isotope": "115In", "quadrupole_coupling_size_MHz": 68.0, "highest_NQR_line_MHz": 10.9}, "In2": {"Vzz_1e21_V_per_m2": -6.76, "asymmetry": 0.29, "Vzz_axis": "at 44° to its shortest bond (to Mg)", "isotope": "115In", "quadrupole_coupling_size_MHz": 126, "highest_NQR_line_MHz": 20.9}, "In3": {"Vzz_1e21_V_per_m2": 7.03, "asymmetry": 0.61, "Vzz_axis": "at 23° to its shortest bond (to In)", "isotope": "115In", "quadrupole_coupling_size_MHz": 131, "highest_NQR_line_MHz": 21.2}}}, "ground_state": {"method": "r²SCAN", "program": "dft", "energy_above_hull_meV_per_atom": 79, "magnetic_order": "none"}, "notes_on_the_results": {"notes": ["By Löwdin's projections, In1's p orbital along the axis of Vzz holds 0.76 electrons, and the two across it 0.68 each on average; In2's p orbital along the axis of Vzz holds 0.90 electrons, and the two across it 0.74 each on average; In3's p orbital along the axis of Vzz holds 0.66 electrons, and the two across it 0.87 each on average. These counts move charge from anions to cations, so they compare only between sites with like neighbours, and to about 0.03 electron. In our tests such counts followed large changes of a gradient, but not always those of about 10%.", "At Sc1, Sc2 and Mg, a coarser mesh of k-points may change the gradient by up to a quarter, or by 0.04 × 10²¹ V/m² where it is small.", "The remaining notes are on the crystal's structure and ground state.", "The crystal lies 79 meV per atom above another structure of this formula, one built by analogy with a form of Sc₂CdIn₅, in space group Pbam."]}, "run_times": {"this_property": ["r²SCAN single point with electric field gradients, 2 runs (8 atoms): 18 s (2,304 k-points) and 37 s (1,100 k-points) on 16 vCPUs.", "r²SCAN single point (8 atoms, 504 k-points): 79 s on 4 vCPUs (Intel Xeon).", "Together these used 20 vCPU-minutes."]}}